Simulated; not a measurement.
{"fragment": "Si2Cl6", "formula": "Si2Cl6", "face": "PtSi(011)", "about": "Part of a network of reactions for the thermal atomic layer deposition of PtSi on itself. The slab was cut from the crystal at rev-vdW-DF2's lattice (a = 5.657, b = 3.626, c = 5.967 Å), and is 8.2 Å thick, with its lowest 50% of atoms held and Si outermost. In rev-vdW-DF2 it had the lowest surface energy of 37 endings of 9 low-index faces that aren't polar, each in its smallest cell, at chemical potentials midway between those of the film's equilibria with its two neighbouring solids. In rev-vdW-DF2's tests of this slab with Cl, CO and an adatom, a finer k-mesh than the energies' moved an energy of adsorption by up to 0.02 eV (1.4%), and more held layers by 0.11 eV (9.7%), where the percentages are of those energies' mean size.", "method": "Plane-wave PAW DFT. rev-vdW-DF2 made the structures and vibrations, from starts that learned potentials proposed, and r²SCAN+rVV10, optB88-vdW and RPBE are single points on those structures. optB88-vdW is close kin to rev-vdW-DF2, so their agreement shows little, and RPBE has no dispersion, so it binds large fragments too weakly. A star marks what is adsorbed. Each fragment is alone in its cell on a clean face, where a film that grows is crowded and rough. Energies are electronic, with no zero-point energy unless they say so. The slab is Pt48Si48, with its lowest 48 atoms held, in a cell of 1.58 nm² by 27.5 Å, with a dipole correction. Its k-mesh is 2×2 shifted for structures and 2×2 shifted for energies, which are extrapolated from a Gaussian smearing of 0.2 eV. Each energy had a search for lower electronic states. rev-vdW-DF2's also tested for a magnet, and the other methods have spin only where it found one. Free molecules and solids were relaxed in rev-vdW-DF2 too, in cells and meshes of their own, and each method has one cutoff for them and the slab. Atoms count as bonded within 1.22 times the sum of their covalent radii plus 0.1 Å, and hollows of different stacking aren't told apart. Wavenumbers are with the slab held still, so by the reduced mass the stretch of a bond to one of its atoms is too low, by up to about half where that atom is much the lighter.", "search": "The learned potential PET-MAD relaxed 112 starts, which were made by bringing the free molecule down onto the face, so a form that lies behind a barrier isn't among them. It then tried 96 changes to the lowest. Another learned potential relaxed 144 more starts. DFT relaxed 5 of the proposed structures.", "known_errors": ["Against 9 binding energies of H, O and small molecules on Ru, Rh and Ir, derived from measurements, the mean absolute error was 0.33 eV (29% of the mean size) in rev-vdW-DF2, 0.49 (43%) in r²SCAN+rVV10, 0.33 (29%) in optB88-vdW and 0.29 (25%) in RPBE. In rev-vdW-DF2, all of them were too strong. RPBE's error is mostly that of NH₃ and two alkanes, which it binds too weakly or not at all. In rev-vdW-DF2, 7 differences between them of over 0.2 eV (0.61 on average) were 25% off, and 100% had the right sign. So rev-vdW-DF2 missed our pass mark (0.2 eV and 25%, with differences under 50% off and 85% right in sign). Trends between faces are barely tested. No measured case had a halogen, a precursor or a large ligand, or was on Mo or a compound.", "A random 75 early fragments were searched again, about three times as hard and from another seed. In rev-vdW-DF2 that found a state over 0.1 eV lower (3% of a mean formation energy) in 6 of them, by at most 0.8 eV. The larger ones among them had had about 50 to 65 starts on PET-MAD, where later ones have 112."], "adsorption_energy_eV": {"reaction": "Si2Cl6(g) → Si2Cl6*", "rev-vdW-DF2": -0.51, "r²SCAN+rVV10": -0.57, "optB88-vdW": -0.67, "RPBE": 0.34, "range": "1.01 eV, 193% of their mean size (0.16 eV without RPBE)", "signs": "differ, but only by RPBE's"}, "formation_energy_eV": {"reaction": "6 HCl(g) + 2 SiH4(g) → Si2Cl6* + 7 H2(g)", "rev-vdW-DF2": -5.25, "r²SCAN+rVV10": -5.49, "optB88-vdW": -5.58, "RPBE": -3.67, "range": "1.91 eV, 38% of their mean size (0.33 eV without RPBE)", "signs": "agree"}, "desorption": {"about": "Whole, by detailed balance with an ideal gas, assuming that every collision sticks with no barrier, on 15 sites a nm². It may react sooner. The adsorbate's atoms vibrate harmonically on a rigid slab, with imaginary modes and those under 50 cm⁻¹ raised to that, which understates the entropy of what is loosely bound.", "°C": [200, 300, 400], "rev-vdW-DF2_zero_point_change_on_adsorbing_eV": 0.02, "free_energy_of_adsorption_at_10_Pa_eV": {"rev-vdW-DF2": [0.79, 1.05, 1.3], "r²SCAN+rVV10": [0.73, 0.99, 1.24], "optB88-vdW": [0.63, 0.88, 1.14]}, "log10_rate_constant_per_s": {"rev-vdW-DF2": [12.1, 12.9, 13.4], "r²SCAN+rVV10": [11.5, 12.3, 12.9], "optB88-vdW": [10.4, 11.4, 12.1], "range": [1.7, 1.5, 1.3]}, "unbound_at_this_structure_or_too_weakly_bound_for_a_rate_in": ["RPBE"]}, "in_rev-vdW-DF2": {"bonded": "no bond to the slab", "bonds_to_the_slab_Å": "none, and the nearest contact is 3.76 Å", "own_bonds_Å": {"Cl1–Si2": 2.05, "Si2–Cl3": 2.05, "Si2–Cl4": 2.05, "Si2–Si5": 2.35, "Si5–Cl6": 2.05, "Si5–Cl7": 2.05, "Si5–Cl8": 2.05}, "bader_charge_e": -0.06, "bader_charges_e": {"Cl1": -0.73, "Si2": 2.14, "Cl3": -0.73, "Cl4": -0.71, "Si5": 2.15, "Cl6": -0.73, "Cl7": -0.72, "Cl8": -0.72}, "work_function_eV": {"clean": 5.07, "with_it": 4.96}, "largest_move_of_a_slab_atom_Å": 0.02, "wavenumbers_cm-1": "7 12 16 25 28 31 35 63 65 115 116 123 164 165 197 198 225 328 430 558 561 568 581 590", "structure_Å": "Cl1 0.00 0.00 3.46; Si2 -1.85 0.75 3.94; Cl3 -3.21 0.16 2.52; Cl4 -2.43 0.02 5.77; Si5 -1.74 3.09 4.03; Cl6 -0.50 3.79 2.56; Cl7 -3.62 3.86 3.75; Cl8 -1.02 3.67 5.85"}, "run_times": ["a search for a fragment's poses with the learned potential PET-MAD (104 atoms): 710 s on 16 vCPUs (AMD EPYC).", "relaxations with a learned potential, and not DFT (104 atoms): 14 s on one shared H100.", "rev-vdW-DF2 relaxation of a slab, 6 runs (96 to 104 atoms): 43 to 353 s each on 16 vCPUs (AMD EPYC, Intel Xeon).", "rev-vdW-DF2 single point on a slab, with a search for lower electronic states, 3 runs (96 to 104 atoms): 36 to 488 s each on 16 vCPUs (AMD EPYC, Intel Xeon).", "r²SCAN+rVV10 single point on a slab, with a search for lower electronic states, 2 runs (96 to 104 atoms): 139 to 169 s each on 16 vCPUs (AMD EPYC).", "optB88-vdW single point on a slab, with a search for lower electronic states, 2 runs (96 to 104 atoms): 39 to 43 s each on 16 vCPUs (AMD EPYC).", "RPBE single point on a slab, with a search for lower electronic states, 2 runs (96 to 104 atoms): 25 to 78 s each on 16 vCPUs (AMD EPYC, Intel Xeon).", "rev-vdW-DF2 force constants of an adsorbate by finite differences in the DFT code, 2 runs (104 atoms): 447 to 1,097 s each on 16 vCPUs (AMD EPYC, Intel Xeon)."]}